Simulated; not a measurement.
{"formula": "Eu3Al2P4", "space_group": "C2/c", "property": "magnetic ground state among collinear orders", "method": {"name": "r²SCAN", "program": "dft", "known_error": "On compounds whose moments are Eu's in our tests, it told rightly whether a magnet has a net moment or is an antiferromagnet in 40 of 65, gave a net moment to 25 of the 51 antiferromagnets, and gave moments to all 6 that have no magnetic order. Its competing phases and elements may have used one too. Put on one zero, their energies agreed within 0.13 meV per atom in nine of ten, but about one magnetic run in fifty ended in another state."}, "notes": ["The moments are spins alone, and a site's is that within a sphere whose radius is about 0.4 of its atom's shortest bond.", "A label such as Eu1 counts that element's sites, in the structure's order.", "The polarisation is averaged over about 0.1 eV.", "r²SCAN can make the volume of a compound of divalent Eu 5% too small.", "r²SCAN can choose the wrong magnetic order in a metal."], "caution": "Some of these results are doubtful; see the notes after them.", "values": {"magnetic_order": "ferromagnetic", "kind_of_order_is_decided_in_this_method": true, "net_moment_μB_per_formula_unit": 21.0, "magnetisation_T": 1.16, "site_moments_μB": {"Eu1": 6.77, "Eu2": 6.82, "P1": -0.05, "P2": -0.05}, "spin_polarisation_at_fermi_level_percent": 100, "whole_band_gap_of_the_insulating_spin_eV": 1.67, "list_of_orders": [{"order": "parallel spins", "energy_meV_per_magnetic_atom": 0}, {"order": "spins opposed in none of the Eu1–Eu2 pairs at 3.66 Å, none of the Eu1–Eu1 pairs at 3.82 Å and 1/3 of the Eu2–Eu2 pairs at 4.17 Å", "energy_meV_per_magnetic_atom": 10.1}, {"order": "spins opposed in none of the Eu1–Eu2 pairs at 3.66 Å, half of the Eu1–Eu1 pairs at 3.82 Å and half of the Eu2–Eu2 pairs at 4.17 Å", "energy_meV_per_magnetic_atom": 17.0}, {"order": "spins opposed in all of the Eu1–Eu2 pairs at 3.66 Å, none of the Eu1–Eu1 pairs at 3.82 Å and none of the Eu2–Eu2 pairs at 4.17 Å", "energy_meV_per_magnetic_atom": 22}]}, "structure": {"cell": {"a": 12.925, "b": 10.024, "c": 6.542, "beta": 90.12}, "sites": [["Eu", "4e", 0, 0.098, 0.25], ["Eu", "8f", 0.1204, 0.3708, 0.5351], ["Al", "8f", 0.2047, 0.1242, 0.9149], ["P", "8f", 0.1156, 0.3249, 0.025], ["P", "8f", 0.1584, 0.0827, 0.5698]], "relaxed_in": "r²SCAN", "starting_structure": "a calculated one from the Materials Project"}, "ground_state": {"method": "r²SCAN", "program": "dft", "energy_above_hull_meV_per_atom": 0}, "notes_on_the_results": {"notes": ["By their coarse meshes of k-points, the list's energies can be several meV off.", "This is the lowest state found from 11 collinear starts. The list's distances and energies, per Eu, are from rougher runs with fewer k-points, on the structure relaxed from parallel spins. With the full k-points, and relaxed only where that promised a gain, the best other state lies 9.9 meV per Eu higher. The list leaves out further states, from +19.4 up.", "It is a half-metal, with its gap in the minority spin. r²SCAN puts europium's filled 4f states too high, which often closes a gap, and then makes its magnetic order and spin polarisation unreliable. In that functional the crystal's electrons nearly fill whole bands, so the real one may well be a semiconductor."]}}